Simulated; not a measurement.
{"step": "CHC(O)CC(O)O* → CC(O)CC(O)O* + H*", "face": "Ir(100)", "about": "Part of a network of reactions for the thermal atomic layer deposition of Ir on itself. The slab was cut from the crystal at rev-vdW-DF2's lattice (a = 3.859 Å), and is 7.7 Å thick, with its lowest 60% of atoms held. In rev-vdW-DF2 its surface energy is 22% above that of the lowest face that was tried, (111). In rev-vdW-DF2's tests of this slab with Cl, CO and an adatom, a finer k-mesh than the energies' moved an energy of adsorption by up to 0.009 eV (0.5%), a wider cell (where the site was the same) by 0.02 eV (0.9%), and more held layers by 0.06 eV (3.3%), where the percentages are of those energies' mean size. This face is as it was cut. A real clean Ir(100) takes on a denser, nearly hexagonal top layer, which many adsorbates undo, and which wasn't calculated.", "method": "Plane-wave PAW DFT in our DFT code. rev-vdW-DF2 made the structures and vibrations, from starts that learned potentials proposed, and r²SCAN+rVV10, optB88-vdW and RPBE are single points on those structures. optB88-vdW is close kin to rev-vdW-DF2, so their agreement shows little, and RPBE has no dispersion, so it binds large fragments too weakly. A star marks what is adsorbed. Each fragment is alone in its cell on a clean face, where a film that grows is crowded and rough. Energies are electronic, with no zero-point energy unless they say so. The slab is Ir80, with its lowest 48 atoms held, in a cell of 1.19 nm² by 25 Å, with a dipole correction. Its k-mesh is 2×2 shifted for structures and 3×3 shifted for energies, which are extrapolated from a Gaussian smearing of 0.2 eV. Each energy had a search for lower electronic states. rev-vdW-DF2's also tested for a magnet, and the other methods have spin only where it found one. Wavenumbers are with the slab held still, so by the reduced mass the stretch of a bond to one of its atoms is too low, by up to about half where that atom is much the lighter. Reactants and products are each at their lowest found, and apart, from runs that aren't among those timed here. Atoms count as bonded within 1.22 times the sum of their covalent radii plus 0.1 Å, and hollows of different stacking aren't told apart.", "search": "The learned potential PET-MAD began 18 scans and 40 guesses with the bonds half made, and refined the lowest, which it also tried at 24 other places. Another learned potential climbed from 32 copies of the lowest tops. DFT tried 1 of the lowest paths, and a lower one may exist. Moves between sites and conformers are taken to be faster than the step. One calculator jumped between all these structures, which is the likely cause of any warning on its trajectory's energy.", "known_errors": ["Against 15 barriers of small molecules on Ru, Rh, Ir and NiAl, derived from measurements (three are those of functionals that match molecular beams, one of them RPBE), the mean absolute error was 0.41 eV (46% of the mean size) in rev-vdW-DF2, 0.50 (55%) in r²SCAN+rVV10, 0.35 (39%) in optB88-vdW and 0.16 (18%) in RPBE. On average rev-vdW-DF2 put the 7 from the gas 0.56 eV (77%) too low, the 5 splittings on the surface 0.29 eV (31%) too low and the 3 recombinations 0.28 eV (22%) too high. In rev-vdW-DF2, 29 differences between them of over 0.2 eV (0.87 on average) were 58% off, and 86% had the right sign. So rev-vdW-DF2 missed our pass mark (0.2 eV and 25%, with differences under 50% off and 85% right in sign). RPBE met it. Trends between faces are barely tested. No measured case had a halogen, a precursor or a large ligand, or was on Mo or a silicide.", "A random 162 steps were searched again on PET-MAD alone, about three times as hard and from another seed. In rev-vdW-DF2 its top was over 0.1 eV lower (about 14% of a typical barrier) in 24, and that much higher in 11. Only 10 of the lower ones were converged saddles that lead to the products, and those were at most 0.5 eV lower.", "As a test of the program alone, VASP made r²SCAN+rVV10 single points on the same structures for 1099 steps of smaller fragments without spin. Its barriers differed from our DFT code's by a mean 0.004 eV (0.6% of their mean size), and by at most 0.03."], "outcome": "The top is a saddle that was converged on DFT's forces, with a negative curvature along its mode. DFT relaxations from its two sides gave the structures before and after it. Those could stop at 0.05 eV/Å, so either may be a shelf and no true minimum.", "top_above_the_reactants_eV": {"rev-vdW-DF2": 0.98, "r²SCAN+rVV10": 0.95, "optB88-vdW": 1.04, "RPBE": 1.01, "range": "0.09 eV, 9% of their mean size (0.09 eV without RPBE)"}, "reaction_energy_eV": {"rev-vdW-DF2": 0.24, "r²SCAN+rVV10": 0.14, "optB88-vdW": 0.29, "RPBE": 0.26, "range": "0.15 eV, 65% of their mean size (0.15 eV without RPBE)", "signs": "agree"}, "rates": {"about": "By transition-state theory, at kT/h over the highest in free energy of the top and the two sides, with no tunnelling, diffusion or count of equivalent paths. Where two fragments meet, a constant is per site, and is to be multiplied by both coverages. The adsorbate's atoms vibrate harmonically on a rigid slab, with imaginary modes and those under 50 cm⁻¹ raised to that, which understates the entropy of what is loosely bound.", "°C": [200, 300, 400], "forward": {"rev-vdW-DF2_zero_point_change_to_the_top_eV": -0.15, "rev-vdW-DF2_prefactor_over_the_top_at_300_°C_per_s": "1.2e+13", "log10_rate_constant_per_s": {"rev-vdW-DF2": [4.2, 5.8, 6.9], "r²SCAN+rVV10": [4.5, 6.1, 7.2], "optB88-vdW": [3.6, 5.3, 6.5], "RPBE": [3.9, 5.6, 6.7], "range": [0.9, 0.8, 0.7], "range_without_RPBE": [0.9, 0.8, 0.7]}}, "backward": {"rev-vdW-DF2_zero_point_change_to_the_top_eV": -0.02, "rev-vdW-DF2_prefactor_over_the_top_at_300_°C_per_s": "9.8e+12", "log10_rate_constant_per_s": {"rev-vdW-DF2": [5.2, 6.6, 7.6], "r²SCAN+rVV10": [4.6, 6.1, 7.2], "optB88-vdW": [5.2, 6.6, 7.6], "RPBE": [5.2, 6.6, 7.6], "range": [0.6, 0.5, 0.4], "range_without_RPBE": [0.6, 0.5, 0.4]}}}, "in_rev-vdW-DF2": {"apart": {"CHC(O)CC(O)O*": "C to 2 Ir (×2); O to 2 Ir", "CC(O)CC(O)O*": "C to 2 Ir (×2); O to 2 Ir", "H*": "H to 2 Ir"}, "along_the_path": {"before": {"eV_against_the_top_on_the_structures_mesh": -0.99, "parting_C1–H2_Å": 1.1, "bonded": "C to 2 Ir (×2); O to 2 Ir"}, "top": {"eV_against_the_top_on_the_structures_mesh": 0.0, "parting_C1–H2_Å": 1.49, "bonded": "C to 2 Ir (×2); H to 1 Ir; O to 2 Ir"}, "after": {"eV_against_the_top_on_the_structures_mesh": -0.72, "parting_C1–H2_Å": 2.88, "bonded": "C to 2 Ir (×2); H to 2 Ir; O to 2 Ir"}}, "at_the_top": {"bonds_to_the_slab_Å": {"C1–Ir(s)": [1.92, 1.99], "H2–Ir(s)": [1.7], "C5–Ir(s)": [2.08, 2.1], "O7–Ir(s)": [2.1, 2.1]}, "own_bonds_Å": {"C1–C3": 1.51, "C3–O4": 1.21, "C3–C5": 1.52, "C5–C6": 1.49, "C6–O7": 1.44, "C6–O8": 1.19}, "bader_charge_e": -1.04, "bader_charges_e": {"C1": -0.31, "H2": 0.04, "C3": 1.05, "O4": -1.03, "C5": -0.27, "C6": 1.43, "O7": -0.9, "O8": -1.04}, "work_function_eV": {"clean": 5.81, "with_it": 6.5}, "d_band_centre_of_the_bonded_atoms_when_clean_eV": -2.02, "largest_move_of_a_slab_atom_Å": 0.19, "wavenumbers_cm-1": "839i 36 65 151 253 279 303 310 378 414 438 476 501 634 675 710 744 828 887 993 1053 1676 1762 1788", "structure_Å": "C1 0.00 0.00 1.38; H2 -1.11 -0.92 1.76; C3 -0.05 1.13 2.39; O4 -0.12 0.98 3.59; C5 -0.02 2.42 1.61; C6 -0.01 3.69 2.39; O7 -0.03 4.87 1.58; O8 0.02 3.83 3.58; Ir(s) -1.50 -0.47 0.16; Ir(s) 1.37 -0.46 0.12; Ir(s) -1.43 2.31 0.05; Ir(s) 1.36 2.32 0.05; Ir(s) -1.48 5.02 0.05; Ir(s) 1.41 5.02 0.05"}}, "run_times": ["a search for a fragment's poses with the learned potential PET-MAD (88 atoms): 766 s on 16 vCPUs (Intel Xeon).", "a search for a step's saddles with the learned potential PET-MAD (88 atoms): 1,063 s on 16 vCPUs (Intel Xeon).", "rev-vdW-DF2 search for a saddle and its ends in our DFT code, with the learned potential PET-MAD choosing the steps (88 atoms): 483 s on 16 vCPUs (AMD EPYC).", "rev-vdW-DF2 relaxation of a slab in our DFT code (80 atoms): 58 s on 16 vCPUs (Intel Xeon).", "rev-vdW-DF2 single point on a slab in our DFT code, with a search for lower electronic states, 3 runs (80 to 88 atoms): 29 to 641 s each on 16 vCPUs (AMD EPYC).", "r²SCAN+rVV10 single point on a slab in our DFT code, with a search for lower electronic states, 2 runs (80 to 88 atoms): 193 to 319 s each on 16 vCPUs (AMD EPYC, Intel Xeon).", "optB88-vdW single point on a slab in our DFT code, with a search for lower electronic states, 2 runs (80 to 88 atoms): 49 to 200 s each on 16 vCPUs (AMD EPYC, Intel Xeon).", "RPBE single point on a slab in our DFT code, with a search for lower electronic states, 2 runs (80 to 88 atoms): 48 to 56 s each on 16 vCPUs (AMD EPYC).", "searches for saddles and their ends with a learned potential, and not DFT (88 atoms): 16 s on one shared H100.", "rev-vdW-DF2 force constants of an adsorbate by finite differences in our DFT code, 2 runs (88 atoms): 494 to 1,018 s each on 16 vCPUs (AMD EPYC, Intel Xeon)."]}